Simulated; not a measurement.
{"formula": "C6H5AgN2O2S", "space_group": "P2_1/c", "property": "relaxed structure and formation energy", "method": {"name": "r²SCAN+rVV10", "program": "dft", "known_error": "On molecular and organic crystals with hydrogen in our tests, none with a Hubbard U, it put 14 formation energies 0.1 eV per atom below their measured enthalpies, and made volumes 5% too small, on average. Its competing phases and elements may have used any of our builds. Put on one zero, their energies agreed within 0.13 meV per atom in nine of ten, but about one magnetic run in fifty ended in another state."}, "notes": ["The hull is built from a list of measured and predicted phases of these elements, in the same method. Most of those were relaxed by a learned potential and then loosely by DFT, which in a few left the potential's cell as it was.", "In our tests the cohesive energies of 22 transition metals missed by 0.4 eV per atom on average, and a compound carries its elements' errors in proportion.", "The formation energy leaves out zero-point energy, which matters with so much hydrogen.", "An organic compound can lie far above the hull and still keep, since its bonds change only over high barriers.", "The groups are judged by their atoms' distances, and leave out bonds to metals.", "A label such as C1 counts that element's sites, in the structure's order.", "The formation energy is relative to fcc Ag, graphite, O₂ molecules, N₂ molecules, H₂ molecules and orthorhombic S₈.", "Our list of phases has no other structure of this formula, so none was compared.", "r²SCAN+rVV10 puts Cu's and Ag's filled d levels too high, so such a compound's gap is typically 0.6 to 1.1 eV too narrow, and can close."], "structure": {"cell": {"a": 9.902, "b": 10.661, "c": 6.661, "beta": 100.28}, "sites": [["Ag", "4e", 0.0751, 0.0283, 0.3332], ["C", "4e", 0.1629, 0.7484, 0.9163], ["C", "4e", 0.2274, 0.2447, 0.8553], ["C", "4e", 0.2382, 0.6433, 0.3917], ["C", "4e", 0.2788, 0.1108, 0.844], ["C", "4e", 0.3474, 0.6298, 0.8674], ["C", "4e", 0.4207, 0.7386, 0.8482], ["O", "4e", 0.1075, 0.2393, 0.3936], ["O", "4e", 0.3075, 0.1704, 0.3243], ["N", "4e", 0.2179, 0.6358, 0.9017], ["N", "4e", 0.3666, 0.6472, 0.3593], ["H", "4e", 0.0585, 0.7468, 0.4442], ["H", "4e", 0.2992, 0.0916, 0.6909], ["H", "4e", 0.3734, 0.0969, 0.9541], ["H", "4e", 0.3893, 0.5369, 0.8529], ["H", "4e", 0.4751, 0.2359, 0.6807], ["S", "4e", 0.1529, 0.001, 0.9033]], "relaxed_in": "r²SCAN+rVV10", "before_relaxation": {"source": "a measured one from the Crystallography Open Database", "space_group": "P2_1/c", "cell": {"a": 10.055, "b": 10.733, "c": 6.904, "beta": 99.25}, "sites": [["Ag", "4e", 0.08, 0.0296, 0.3288], ["C", "4e", 0.1619, 0.7498, 0.9091], ["C", "4e", 0.2267, 0.2448, 0.8553], ["C", "4e", 0.2335, 0.6414, 0.3866], ["C", "4e", 0.2762, 0.111, 0.8443], ["C", "4e", 0.3434, 0.6335, 0.8653], ["C", "4e", 0.4146, 0.7417, 0.8469], ["O", "4e", 0.1063, 0.2389, 0.3874], ["O", "4e", 0.3059, 0.1727, 0.3274], ["N", "4e", 0.2136, 0.6379, 0.8954], ["N", "4e", 0.3619, 0.6448, 0.3565], ["H", "4e", 0.0741, 0.7436, 0.4347], ["H", "4e", 0.2961, 0.0947, 0.7138], ["H", "4e", 0.3586, 0.0999, 0.9371], ["H", "4e", 0.385, 0.5567, 0.8569], ["H", "4e", 0.4963, 0.2352, 0.6731], ["S", "4e", 0.1503, 0.0019, 0.8993]]}}, "values": {"formation_energy_eV_per_atom": -0.175, "energy_above_hull_meV_per_atom": 277, "cohesive_energy_eV_per_atom": 4.85, "band_gap_eV": 2.55, "gap_is_direct": false, "least_direct_gap_eV": 2.6, "density_g_per_cm3": 2.66, "volume_Å3_per_atom": 10.17, "magnetic_order": "none", "covalent_groups_of_non_metals_per_formula_unit": {"C6H5N2O2S": 1}, "dimensions_of_bonding": 2, "is_polar": false, "nearest_neighbours_Å": {"C–H": 1.08, "C–O": 1.24, "C–N": 1.33, "C–S": 1.76, "Ag–N": 2.24}, "neighbours": {"Ag": "1 N at 2.24 Å, 2 O at 2.30 and 2.76 Å, 2 S at 2.53 and 3.11 Å and 1 Ag at 2.95 Å", "C1, C5 and C6": "1 H at 1.08 Å, 1 N at 1.33 to 1.34 Å and 1 C at 1.39 to 1.40 Å (N–C–C 120 to 122°)", "C2": "2 O at 1.24 and 1.27 Å (126° apart) and 1 C at 1.52 Å", "C3": "1 N at 1.33 Å, 1 C at 1.40 Å (N–C–C 123°) and 1 S at 1.76 Å", "C4": "2 H at 1.09 Å (109° apart), 1 C at 1.52 Å and 1 S at 1.80 Å (C–C–S 110°)", "O1": "1 C at 1.27 Å and 1 Ag at 2.30 Å (C–O–Ag 102°)", "O2": "1 C at 1.24 Å and 1 Ag at 2.76 Å (C–O–Ag 81°)", "N1": "2 C at 1.33 and 1.34 Å (118° apart) and 1 Ag at 2.24 Å", "N2": "2 C at 1.33 and 1.34 Å (116° apart)", "H1, H2, H3, H4 and H5": "1 C at 1.08 to 1.09 Å", "S": "2 C at 1.76 and 1.80 Å (102° apart) and 2 Ag at 2.53 and 3.11 Å"}, "shortest_distances_of_other_pairs_Å": {"Ag–C": 2.84}, "lowest_mixture_of_other_formulas": [{"formula": "NH4CH2O2N", "space_group": "Ibam", "share_of_atoms": 0.324, "formation_energy_eV_per_atom": -0.731, "structure_is_from": "the Materials Project"}, {"formula": "C", "share_of_atoms": 0.324}, {"formula": "(NH4)2SO4", "space_group": "Pna2_1", "share_of_atoms": 0.221, "formation_energy_eV_per_atom": -0.92, "structure_is_from": "the Materials Project"}, {"formula": "Ag2S", "space_group": "P2_1/c", "share_of_atoms": 0.073, "formation_energy_eV_per_atom": -0.107, "structure_is_from": "the Materials Project"}, {"formula": "N2", "space_group": "P4_2/mnm", "share_of_atoms": 0.029, "formation_energy_eV_per_atom": -0.047, "structure_is_from": "the Materials Project"}, {"formula": "AgS2", "space_group": "Pa-3", "share_of_atoms": 0.029, "formation_energy_eV_per_atom": -0.093, "structure_is_by_analogy": true}], "energy_above_that_mixture_meV_per_atom": 277}, "measured": ["Measured at an unlisted temperature: a = 10.055 Å, b = 10.733 Å, c = 6.904 Å and β = 99.25° (Fan et al., Zeitschrift für Kristallographie - New Crystal Structures, 2017; COD 8106626). The relaxed volume is 5.9% smaller. In the measured cell, the relaxed fractional coordinates put every atom but H within 0.07 Å of its measured place, and every H within 0.23 Å. A measured place of H is often rough, above all where it was found with X-rays, which hardly see H and put it too near the atom that it is bonded to.", "Measured: volume 10.81 Å³/atom (293 K, diffraction)."], "notes_on_the_results": {"notes": ["DFT reaches this structure both by itself and after a learned potential has taken the relaxation's first steps. No distortion of lower symmetry was looked for, except any that an order of spins or orbitals brings, so the crystal may be unstable against one.", "Its volume ends 6% smaller than in the measured structure from which it began. The calculation leaves out thermal and zero-point expansion.", "Through its 2 O, 1 N and 2 S, Ag shares an edge with 1 Ag. That count leaves out C.", "The strongest bonds, judged by their lengths, form layers, and the shortest contact between those is O–H at 2.29 Å. Between atoms other than H it is C–O at 3.23 Å.", "No moments survive from a start with parallel spins.", "The band gap is indirect, from a point near k = (0.29, 0, 0.37) to the zone-boundary point k = (0.5, 0, 0). The least direct gap lies at a point near k = (0.29, 0, 0.24). Here k is in the reciprocal axes of the conventional cell."]}, "run_times": {"relaxation_and_ground_state": ["The learned potential PET-MAD, first guess at the structure, which DFT may not use (68 atoms): 38 s on 4 vCPUs (AMD EPYC).", "r²SCAN+rVV10 single point, 2 runs (68 atoms, 16 k-points, spin-polarised): 19 to 22 s each on 16 vCPUs (AMD EPYC).", "r²SCAN+rVV10 relaxation, 4 runs (68 atoms): from 30 s (12 k-points, 10 steps) to 48 s (16 k-points, 12 steps) on 16 vCPUs (AMD EPYC), summing to 2.3 min.", "r²SCAN+rVV10 single point with band energies, 3 runs (68 atoms, 20 k-points): from 17 s (bands at 10 k-points) to 40 s (bands at 58 k-points) on 16 vCPUs (AMD EPYC), summing to 75 s.", "Together these used 71 vCPU-minutes."]}}